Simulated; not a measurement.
{"formula": "SrCe2PN5", "space_group": "I4/mcm", "property": "elastic stiffness", "method": {"name": "r²SCAN, from the stresses under strains of about 1% with the atoms relaxed, at 0 K", "program": "dft", "known_error": "In our tests of r²SCAN on semiconductors and insulators without moments, the bulk modulus was typically 6% from the measured one (167 crystals), and the shear modulus 4%, mostly too high (57)."}, "notes": ["The constants are the independent ones, in Voigt's notation, with x along a and y in the plane of a and b.", "The first three moduli are a polycrystal's, as Hill's means of Reuss's and Voigt's bounds, and they give the sound speeds and the Debye temperature. The hydrostatic bulk modulus is a single crystal's, in the limit of zero pressure. The minimum conductivity is Cahill's estimate of what vibrations alone would carry in the same solid fully disordered, at high temperature, and isn't the crystal's.", "An elastically stable crystal can still have unstable vibrations."], "structure": {"cell": {"a": 6.705, "c": 10.71}, "sites": [["Sr", "4a", 0, 0, 0.25], ["Ce", "8h", 0.1874, 0.6874, 0], ["P", "4b", 0, 0.5, 0.25], ["N", "4c", 0, 0, 0], ["N", "16l", 0.1323, 0.6323, 0.351]], "relaxed_in": "r²SCAN", "starting_structure": "a calculated one from the Alexandria database"}, "values": {"bulk_modulus_GPa": 158, "shear_modulus_GPa": 86.7, "young_modulus_GPa": 220, "poisson_ratio": 0.27, "elastically_stable": true, "elastic_constants_GPa": {"C11": 261, "C12": 88.4, "C13": 104, "C33": 308, "C44": 104, "C66": 57.9}, "density_g_per_cm3": 6.47, "hydrostatic_bulk_modulus_GPa": 157, "bulk_modulus_bounds_GPa": [157, 158], "shear_modulus_bounds_GPa": [84.6, 88.8], "universal_anisotropy_index": 0.26, "bulk_over_shear_modulus": 1.82, "young_moduli_along_x_y_z_GPa": [213, 213, 246], "linear_compressibilities_along_x_y_z_per_TPa": [2.37, 2.37, 1.64], "longitudinal_sound_speed_km_per_s": 6.5, "transverse_sound_speed_km_per_s": 3.66, "mean_sound_speed_km_per_s": 4.07, "debye_temperature_K": 511, "minimum_lattice_thermal_conductivity_W_per_m_K": 1.4}, "ground_state": {"method": "r²SCAN", "program": "dft", "energy_above_hull_meV_per_atom": 0, "magnetic_order": "none"}, "notes_on_the_results": {"notes": ["The remaining notes are on the crystal's structure and ground state.", "At its size, the gap in r²SCAN is typically 20 to 40% too narrow, by our tests, and can be under half the real one."]}, "run_times": {"this_property": ["r²SCAN relaxation in a fixed cell for the elastic constants, 4 runs (18 atoms, 6×6×6 k-mesh): from 28 s to 2.1 min (both of those: 5 steps) on 16 vCPUs (Intel Xeon), summing to 4.3 min."]}}